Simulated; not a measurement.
{"formula": "C12H20N2O2", "space_group": "C2/c", "property": "refractive index and optical absorption", "method": {"name": "r²SCAN+rVV10 by independent particles, moved to HSE06's gap, without excitons, local fields, phonons or spin–orbit coupling", "program": "dft", "known_error": "We have no test on magnets, and in our tests on 54 other crystals with direct gaps over 1.2 eV, it missed the refractive index measured below the gap by 3% on average."}, "notes": ["In a magnet one shift for all transitions is crude, and those within an ion's own shell, which colour many such crystals, are missing.", "The onsets rest on HSE06's gap, which is too narrow in such crystals, and leave out excitons, which lower a real edge and so take back much of that error, or reverse it. In our two tests, that gap lay 0.3 and 0.4 eV above the measured edge of absorption.", "Coordinates of k are in the reciprocal axes of the conventional cell.", "The remaining notes are on the crystal's structure and ground state.", "r²SCAN+rVV10 can choose the wrong magnetic order, or give one to a crystal that really has none."], "caution": "The crystal's structure or ground state is in some doubt; see the notes after the results.", "structure": {"cell": {"a": 8.002, "b": 14.265, "c": 10.195, "beta": 105.04}, "sites": [["C", "4e", 0, -0.0008, 0.25], ["C", "4e", 0, 0.2464, 0.25], ["C", "8f", 0.0149, 0.1858, 0.1298], ["C", "8f", 0.0207, 0.2452, 0.0079], ["C", "8f", 0.1628, 0.0606, 0.294], ["C", "8f", 0.1753, 0.1233, 0.1753], ["C", "8f", 0.1753, 0.498, 0.6577], ["H", "8f", 0.0122, 0.0452, 0.6654], ["H", "8f", 0.038, 0.2019, 0.9243], ["H", "8f", 0.0981, 0.2857, 0.5267], ["H", "8f", 0.0612, 0.4537, 0.6226], ["H", "8f", 0.1141, 0.2916, 0.2807], ["H", "8f", 0.1292, 0.2939, 0.0377], ["H", "8f", 0.1594, 0.4595, 0.2426], ["H", "8f", 0.1869, 0.0779, 0.0916], ["H", "8f", 0.1843, 0.4562, 0.0744], ["H", "8f", 0.209, 0.3325, 0.7952], ["O", "8f", 0.1895, 0.0923, 0.5281], ["N", "8f", 0.1384, 0.1221, 0.406]], "relaxed_in": "r²SCAN+rVV10", "starting_structure": "a measured one from the Crystallography Open Database"}, "values": {"refractive_index_at_long_wavelengths": 1.61, "electronic_permittivity": 2.6, "refractive_index_at_589_nm": 1.63, "refractive_index_at_589_nm_by_polarisation": {"at 8° from a": 1.6, "along b": 1.6, "nearly perpendicular to the ab plane": 1.68}, "birefringence_at_long_wavelengths": 0.075, "birefringence_at_589_nm": 0.082, "abbe_number": 59, "onset_of_direct_absorption_at_1_per_μm_eV": 4.7, "onset_above_band_gap_eV": 1.37, "onset_of_direct_absorption_at_10_per_μm_eV": 6.09, "direct_absorption_at_589_nm_per_μm": 0, "efficiency_of_an_ideal_solar_cell_0.5_μm_thick_by_direct_absorption_percent": 0.0}, "ground_state": {"method": "r²SCAN+rVV10", "program": "dft", "energy_above_hull_meV_per_atom": 217, "magnetic_order": "ferromagnetic", "kind_of_order_is_decided_in_this_method": false}, "notes_on_the_results": {"notes": ["Every transition is moved up by 1.50 eV, which makes the least direct gap 4.69 eV, as in HSE06. The band gap in HSE06 is 3.33 eV, and without a phonon or the flip of a spin nothing is absorbed between the two.", "The transition across r²SCAN+rVV10's least direct gap, at a point near k = (0.6, 0.02, −0.49), is weak: its Kane energy 2|p|²/m is 0.01 eV, as a mean over polarisations. The first transition at that point whose mean Kane energy is 1 eV or more lies 1.84 eV higher.", "Some polarisation reaches 1 per μm at 4.69 eV, and at 4.78 eV all of them do, a spread of 0.09 eV. The first polarisation lies nearly perpendicular to the ab plane and the last along a, 86° apart.", "Up to 12 eV, the mean ε₂, smoothed by 0.1 eV, has peaks of 0.25 at 4.8 eV, 0.90 at 6.3 eV, 0.63 at 7.8 eV and 0.96 at 9.5 eV.", "The remaining notes are on the crystal's structure and ground state.", "Its volume ends 7% smaller than in the measured structure from which it began. The calculation leaves out thermal and zero-point expansion.", "The magnetic order is undecided, since the lowest states are too close to rank with confidence.", "Where a spin is spread over several atoms, as here, the gap in r²SCAN+rVV10 was typically about half of HSE06's in our tests."]}, "run_times": {"this_property": ["HSE06 single point with band energies (72 atoms, 18 k-points, bands at 7 k-points, spin-polarised): 86 s on 32 vCPUs (Intel Xeon).", "r²SCAN+rVV10 single point with independent-particle optics (72 atoms, 80 k-points, 244 bands, k·p interpolation between the k-points, spin-polarised): 2.6 min on 16 vCPUs (Intel Xeon).", "r²SCAN+rVV10 single point with independent-particle optics (72 atoms, 80 k-points, 1 k-point for the optics, 95 empty bands, spin-polarised): 63 s on 16 vCPUs (Intel Xeon).", "Together these used 1.7 vCPU-hours."]}}